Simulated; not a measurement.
{"formula": "Sc2TiZnO", "space_group": "P4/mmm", "property": "electric field gradients and quadrupole couplings", "method": {"name": "r²SCAN", "program": "dft", "known_error": "In our tests on 74 crystals, none a known magnet or with a U, 83 quadrupole couplings lay typically 10% from the measured ones, but small ones can be far off, and in four salts with nearly degenerate d orbitals Fe's Mössbauer splittings were mostly 1.6 to 3 times too large."}, "notes": ["The gradients are for atoms at rest. Vzz is the tensor's principal value of largest size. A coupling is the size of eQVzz/h, for the isotope's tabulated quadrupole moment Q (Stone, IAEA, INDC(NDS)-0833, 2021).", "The gradients are those of the magnetic state, whose order, uneven filling of the orbitals or slight distortion can give a site a gradient or an asymmetry that the structure's symmetry forbids. Where it makes a site's atoms differ, the largest is given. An NQR line leaves out the hyperfine field of that order, which would split it.", "The remaining notes are on the crystal's structure and ground state.", "r²SCAN can give a metal moments that are too large, or that the real one lacks, and can choose the wrong order."], "caution": "Some of these results are doubtful; see the notes after them.", "structure": {"cell": {"a": 4.325, "c": 4.151}, "sites": [["Sc", "2e", 0, 0.5, 0.5], ["Ti", "1a", 0, 0, 0], ["Zn", "1c", 0.5, 0.5, 0], ["O", "1b", 0, 0, 0.5]], "relaxed_in": "r²SCAN", "starting_structure": "a calculated one from the Alexandria database"}, "values": {"sites": {"Sc": {"Vzz_1e21_V_per_m2": 1.63, "asymmetry": 0.83, "Vzz_axis": "at right angles to c", "isotope": "45Sc", "quadrupole_coupling_size_MHz": 8.67, "highest_NQR_line_MHz": 1.72}, "Ti": {"Vzz_1e21_V_per_m2": -3.91, "asymmetry": 0.0, "isotope": "49Ti", "quadrupole_coupling_size_MHz": 23.4, "highest_NQR_line_MHz": 5.01}, "Zn": {"Vzz_1e21_V_per_m2": -0.34, "asymmetry": 0.0, "isotope": "67Zn", "quadrupole_coupling_size_MHz": 0.997, "highest_NQR_line_MHz": 0.299}, "O": {"Vzz_1e21_V_per_m2": 0.56, "asymmetry": 0.0, "isotope": "17O", "quadrupole_coupling_size_MHz": 0.346, "highest_NQR_line_MHz": 0.104}}}, "ground_state": {"method": "r²SCAN", "program": "dft", "energy_above_hull_meV_per_atom": 58, "magnetic_order": "antiferromagnetic"}, "notes_on_the_results": {"notes": ["At Ti, Zn and O, a coarser mesh of k-points may change the gradient by up to a quarter, or by 0.04 × 10²¹ V/m² where it is small.", "Where the asymmetry is near 1, Vzz's sign and axis say little."]}, "run_times": {"this_property": ["r²SCAN single point with electric field gradients, 2 runs (10 atoms, spin-polarised): 33 s (11×11×11 k-mesh) and 47 s (14×14×14 k-mesh) on 16 vCPUs (AMD EPYC)."]}}